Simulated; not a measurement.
{"material": "amorphous SiO₂/largely crystalline HfO₂ with an oxide layer of 75% Na and 25% Li", "family": "dipole layers between amorphous silica and largely crystalline hafnia", "design": {"dopant": "Li", "codopant": "Na", "share": 75}, "added_cations_1e14_per_cm2": {"Li": 1.81, "Na": 5.44}, "method": "Learned potentials made this structure. NEP89 quenched the two films, and PET-MAD relaxed them, and then, with every mass set to 25 u, melted the middle of the stack at 5000 K, held it at 3200 K for 4.5 ps, cooled it to 1400 K in 9 ps and then to 100 K, and relaxed it. r²SCAN at 500 eV (PAW, Γ point, dipole correction) then relaxed it for up to 12 steps, towards 0.12 eV/Å. Atoms tagged 0 stayed where the potentials put them, and those tagged 2 moved as one body. The undoped stacks' and crystalline oxides' values were calculated beforehand in the DFT code, with the same PAW files. A threshold shift is the vacuum step of a blank, which is the same stack with a layer of HfO₂, less this stack's.", "check_against_measurements": "This method missed its check: for six elements, differences between mean shifts were 0.32 V off, where 0.25 was allowed and predicting no change gives 0.44. That supports a large change's direction, and not its size. The other quantities are unchecked. No measured shift was compared for Li. No measured shift was compared for Na.", "limits": "There is no silicon channel, gate metal or fixed charge, and the layer was put at the interface by hand. The potentials have no explicit long-range electrostatics. PET-MAD's energies favour large dipoles more than r²SCAN's do, so it probably exaggerates differences between layers. The slab's free faces can set its gap. The melt's height is fixed by an assumed volume for each oxide, which the added thickness mostly repeats.", "note": "This is one small glass. Its step scatters from glass to glass by 0.6 to 1.2 V, depending on the layer, so only the mean of many is a prediction. A state's shares are as the DFT code divides it among the atoms, and another division would give other shares.", "zero_of_the_shifts": "The blank only adds HfO₂ to HfO₂, which should shift nothing, yet its vacuum step lies 0.26 ± 0.05 V from that of the stack with no layer, for an unknown cause. So the zero of these shifts is unsure by about that much, and those from the blank were mostly more negative than the measured ones.", "threshold_shift_of_all_cells_V": {"mean": -1.454, "standard_error": 0.088, "cells": 125, "mean_from_the_stack_with_no_layer": -1.189}, "r2SCAN": {"vacuum_step_hafnia_less_silica_eV": -1.038, "slab_gap_eV": 3.681, "highest_filled_state_shares": {"O": 0.94, "Si": 0.04, "Hf": 0.0, "Li": 0.0, "Na": 0.02}, "lowest_empty_state_shares": {"O": 0.4, "Si": 0.0, "Hf": 0.6, "Li": 0.0, "Na": 0.0}, "threshold_shift_V": 0.022, "largest_force_left_eV_per_angstrom": 0.099, "dopants": {"Li": {"effective_coordination_number": 3.46, "oxygen_bond_angstrom": 1.948, "share_of_its_oxygens_on_Si": 0.62, "share_of_its_oxygens_on_Hf": 0.62}, "Na": {"effective_coordination_number": 3.9, "oxygen_bond_angstrom": 2.392, "share_of_its_oxygens_on_Si": 0.5, "share_of_its_oxygens_on_Hf": 0.55}}, "Si_O_Si_bridges": 45, "oxygens_on_one_Si": 7, "O_O_bonds": 0}, "structure_from_the_learned_potentials": {"cell_angstrom": [10.5, 10.5, 28.0], "elements": "O Si O O O Si Si Si Si O O Si O O O O Si O O O O O O Si O Si O O O O O Si O O O O Si O O Si O O Si O Si Si O O O Si Si Si Si O Si Si O Si O O O Si Si O O O O O O O O O O Hf O O O Hf Hf Hf O O O Hf O O O O Hf Hf Hf Hf O Hf Hf O O O O O Hf Hf O O O Hf Hf Hf O O O O O O O Hf O O O O O O O Hf O O Hf Hf Hf O O Hf O O O O Hf O O O O O O Hf Li Li Na O O O Na Na O Na Na Na", "tags": "100111011111110000011000110101110111101010111000010100011101000001110001222211122121211111112122112221212221222211121112211212122111221122112212111111111111", "positions_angstrom": [[3.714, 8.789, 11.653], [4.524, 10.298, 5.852], [1.972, 4.996, 6.398], [3.388, 0.034, 9.885], [1.926, 5.456, 10.712], [4.118, 3.072, 12.141], [3.104, 3.962, 6.968], [0.373, 4.91, 10.822], [4.695, 7.849, 10.77], [0.66, 8.522, 10.437], [0.35, 3.461, 10.224], [0.601, 9.226, 11.896], [3.349, 1.745, 11.534], [7.335, 3.163, 10.457], [4.598, 0.019, 7.49], [3.506, 0.895, 5.189], [0.924, 6.164, 6.863], [7.426, 4.479, 6.245], [9.435, 8.549, 8.562], [10.403, 4.794, 12.424], [7.929, 8.473, 11.26], [1.912, 10.171, 6.793], [0.801, 6.593, 8.432], [9.848, 1.529, 6.196], [0.748, 8.116, 13.063], [8.96, 4.738, 13.185], [3.828, 8.836, 5.628], [7.442, 0.802, 11.968], [4.62, 3.964, 6.301], [1.199, 6.916, 15.55], [4.114, 6.556, 10.032], [10.394, 7.491, 9.442], [3.237, 8.404, 8.146], [5.688, 2.676, 12.479], [7.976, 6.024, 12.68], [1.825, 9.269, 15.186], [3.296, 0.037, 11.66], [7.57, 10.186, 7.445], [8.243, 3.268, 12.853], [2.565, 8.672, 6.672], [9.712, 10.048, 12.166], [9.697, 3.078, 6.603], [7.179, 2.469, 11.913], [5.797, 7.35, 11.896], [7.339, 6.925, 11.482], [2.15, 1.126, 6.072], [9.974, 0.565, 7.509], [9.91, 5.659, 6.479], [6.497, 2.114, 6.832], [3.346, 5.136, 9.987], [7.138, 0.727, 6.262], [8.353, 10.086, 11.3], [8.919, 4.444, 6.951], [8.658, 4.427, 8.569], [4.135, 9.626, 8.775], [7.318, 4.459, 9.483], [5.314, 8.828, 9.6], [0.653, 8.217, 14.687], [6.092, 4.233, 8.447], [1.667, 10.427, 11.927], [2.488, 2.455, 6.968], [8.942, 10.105, 8.327], [6.124, 3.7, 6.904], [1.508, 7.546, 6.189], [8.492, 1.073, 5.417], [7.179, 5.921, 10.205], [8.64, 0.149, 9.811], [9.891, 6.245, 10.384], [3.309, 4.565, 8.433], [6.03, 0.002, 5.316], [0.724, 1.404, 5.339], [4.21, 4.066, 10.828], [3.647, 2.779, 20.993], [5.397, 3.896, 21.275], [0.15, 5.306, 20.793], [5.39, 5.267, 22.744], [3.817, 7.091, 16.948], [7.379, 0.271, 18.67], [6.985, 5.476, 18.53], [7.15, 1.313, 22.384], [7.148, 0.056, 20.802], [3.907, 2.04, 18.166], [1.896, 0.016, 22.756], [3.598, 0.278, 15.194], [7.144, 8.03, 20.985], [5.388, 9.682, 18.954], [1.99, 9.293, 19.164], [9.163, 1.166, 18.225], [2.066, 8.146, 17.12], [3.476, 0.251, 18.79], [0.188, 5.222, 18.665], [2.089, 2.872, 17.331], [3.635, 5.307, 20.793], [5.339, 2.971, 17.07], [8.901, 3.894, 21.278], [8.894, 5.269, 22.745], [6.651, 1.921, 18.05], [3.593, 4.304, 16.946], [8.902, 0.017, 22.754], [5.398, 0.017, 22.758], [5.395, 9.147, 21.285], [3.691, 5.617, 18.57], [3.644, 0.055, 20.801], [0.217, 9.117, 17.303], [0.15, 2.78, 20.995], [3.641, 6.558, 22.378], [1.898, 3.897, 21.281], [0.115, 10.477, 18.736], [0.149, 0.057, 20.797], [0.143, 8.031, 20.988], [5.401, 2.46, 22.804], [1.89, 7.71, 22.808], [8.819, 4.383, 19.13], [5.39, 6.774, 18.832], [1.596, 1.289, 18.527], [3.648, 1.31, 22.384], [5.368, 4.234, 19.066], [8.856, 9.208, 19.137], [6.75, 4.423, 16.845], [1.9, 2.459, 22.811], [5.395, 7.707, 22.806], [1.797, 6.585, 18.452], [3.934, 0.063, 13.238], [7.142, 6.56, 22.374], [0.455, 4.045, 17.039], [7.14, 5.306, 20.789], [5.442, 8.378, 17.173], [8.895, 9.148, 21.281], [0.149, 1.308, 22.385], [5.096, 1.571, 15.637], [7.086, 7.122, 17.012], [8.862, 8.267, 17.02], [7.151, 2.78, 20.99], [8.891, 7.709, 22.805], [9.087, 4.874, 14.744], [1.986, 4.108, 19.17], [1.893, 9.148, 21.281], [3.643, 8.03, 20.994], [2.28, 1.707, 15.731], [7.289, 9.674, 16.981], [1.894, 5.268, 22.755], [8.898, 2.46, 22.811], [9.54, 6.504, 17.639], [0.143, 6.561, 22.378], [10.328, 5.546, 15.851], [4.682, 8.747, 13.428], [1.862, 1.95, 9.575], [5.143, 9.055, 15.277], [3.504, 9.719, 17.088], [3.297, 3.694, 13.327], [8.748, 3.103, 17.09], [1.289, 2.602, 12.727], [9.566, 8.378, 15.12], [6.784, 0.184, 14.925], [2.818, 5.235, 14.82], [7.13, 5.85, 15.112]]}, "structure_after_r2SCAN": {"cell_angstrom": [10.5, 10.5, 28.0], "elements": "O Si O O O Si Si Si Si O O Si O O O O Si O O O O O O Si O Si O O O O O Si O O O O Si O O Si O O Si O Si Si O O O Si Si Si Si O Si Si O Si O O O Si Si O O O O O O O O O O Hf O O O Hf Hf Hf O O O Hf O O O O Hf Hf Hf Hf O Hf Hf O O O O O Hf Hf O O O Hf Hf Hf O O O O O O O Hf O O O O O O O Hf O O Hf Hf Hf O O Hf O O O O Hf O O O O O O Hf Li Li Na O O O Na Na O Na Na Na", "tags": "100111011111110000011000110101110111101010111000010100011101000001110001222211122121211111112122112221212221222211121112211212122111221122112212111111111111", "positions_angstrom": [[3.687, 8.775, 11.576], [4.524, 10.298, 5.852], [1.972, 4.996, 6.398], [3.434, 0.089, 9.864], [1.973, 5.465, 10.725], [4.159, 3.104, 12.113], [3.104, 3.962, 6.968], [0.407, 4.949, 10.816], [4.702, 7.848, 10.735], [0.74, 8.586, 10.336], [0.357, 3.521, 10.173], [0.674, 9.24, 11.815], [3.322, 1.808, 11.53], [7.356, 3.151, 10.438], [4.598, 0.019, 7.49], [3.506, 0.895, 5.189], [0.924, 6.164, 6.863], [7.426, 4.479, 6.245], [9.435, 8.549, 8.562], [10.43, 4.797, 12.41], [7.939, 8.481, 11.241], [1.912, 10.171, 6.793], [0.801, 6.593, 8.432], [9.848, 1.529, 6.196], [0.857, 8.082, 12.92], [8.984, 4.738, 13.16], [3.828, 8.836, 5.628], [7.5, 0.801, 11.981], [4.62, 3.964, 6.301], [1.315, 6.97, 15.407], [4.156, 6.552, 9.984], [10.422, 7.52, 9.428], [3.237, 8.404, 8.146], [5.713, 2.65, 12.438], [8.001, 6.036, 12.662], [1.958, 9.314, 14.989], [3.332, 0.08, 11.603], [7.57, 10.186, 7.445], [8.263, 3.277, 12.829], [2.565, 8.672, 6.672], [9.768, 10.018, 12.115], [9.697, 3.078, 6.603], [7.208, 2.464, 11.894], [5.808, 7.358, 11.867], [7.356, 6.933, 11.462], [2.15, 1.126, 6.072], [9.974, 0.565, 7.509], [9.91, 5.659, 6.479], [6.497, 2.114, 6.832], [3.38, 5.14, 9.977], [7.138, 0.727, 6.262], [8.392, 10.084, 11.289], [8.919, 4.444, 6.951], [8.658, 4.427, 8.569], [4.135, 9.626, 8.775], [7.321, 4.453, 9.477], [5.33, 8.835, 9.575], [0.775, 8.257, 14.537], [6.092, 4.233, 8.447], [1.714, 10.46, 11.898], [2.488, 2.455, 6.968], [8.942, 10.105, 8.327], [6.124, 3.7, 6.904], [1.508, 7.546, 6.189], [8.492, 1.073, 5.417], [7.201, 5.917, 10.196], [8.646, 0.162, 9.803], [9.939, 6.307, 10.416], [3.309, 4.565, 8.433], [6.03, 0.002, 5.316], [0.724, 1.404, 5.339], [4.273, 4.082, 10.795], [3.78, 2.879, 20.77], [5.53, 3.996, 21.051], [0.284, 5.406, 20.57], [5.524, 5.366, 22.52], [3.933, 7.152, 16.753], [7.503, 0.361, 18.439], [7.112, 5.542, 18.321], [7.283, 1.412, 22.161], [7.281, 0.156, 20.579], [4.035, 2.128, 17.96], [2.029, 0.116, 22.533], [3.734, 0.32, 15.034], [7.278, 8.13, 20.762], [5.52, 9.764, 18.755], [2.12, 9.384, 18.946], [9.282, 1.246, 17.97], [2.192, 8.217, 16.964], [3.607, 0.344, 18.575], [0.32, 5.289, 18.443], [2.222, 2.953, 17.1], [3.769, 5.406, 20.57], [5.464, 3.037, 16.852], [9.034, 3.994, 21.054], [9.027, 5.369, 22.521], [6.778, 2.017, 17.854], [3.725, 4.373, 16.727], [9.036, 0.117, 22.531], [5.531, 0.117, 22.534], [5.528, 9.247, 21.061], [3.815, 5.683, 18.362], [3.777, 0.155, 20.577], [0.356, 9.22, 17.091], [0.283, 2.879, 20.772], [3.774, 6.658, 22.155], [2.031, 3.997, 21.058], [0.241, 10.586, 18.509], [0.282, 0.157, 20.573], [0.277, 8.131, 20.765], [5.534, 2.559, 22.581], [2.023, 7.81, 22.585], [8.947, 4.464, 18.905], [5.507, 6.85, 18.632], [1.733, 1.376, 18.3], [3.782, 1.41, 22.161], [5.493, 4.31, 18.858], [8.992, 9.302, 18.916], [6.837, 4.517, 16.634], [2.033, 2.559, 22.588], [5.528, 7.807, 22.583], [1.931, 6.661, 18.281], [4.115, 0.082, 13.085], [7.276, 6.66, 22.15], [0.597, 4.125, 16.811], [7.273, 5.405, 20.566], [5.577, 8.436, 17.004], [9.029, 9.247, 21.057], [0.283, 1.408, 22.161], [5.237, 1.586, 15.462], [7.236, 7.193, 16.87], [8.998, 8.356, 16.844], [7.285, 2.88, 20.767], [9.024, 7.809, 22.582], [9.113, 4.862, 14.718], [2.123, 4.179, 18.946], [2.026, 9.247, 21.058], [3.776, 8.13, 20.771], [2.397, 1.746, 15.519], [7.402, 9.746, 16.771], [2.027, 5.367, 22.532], [9.032, 2.56, 22.588], [9.71, 6.602, 17.439], [0.277, 6.661, 22.155], [10.44, 5.613, 15.678], [4.775, 8.759, 13.302], [1.864, 1.999, 9.604], [5.276, 9.055, 15.097], [3.645, 9.78, 16.896], [3.395, 3.787, 13.307], [8.871, 3.203, 16.782], [1.371, 2.681, 12.83], [9.687, 8.438, 14.943], [6.906, 0.193, 14.674], [3.026, 5.446, 14.728], [7.182, 5.977, 14.964]]}, "run_times": ["melt and quench of 2 cells with the learned potential PET-MAD, 64 runs (156 atoms): 2,071 to 7,393 s each on 4 vCPUs (AMD EPYC, Intel Xeon).", "r²SCAN relaxation, 126 runs (156 atoms): 105 to 1,042 s each on 16 vCPUs (AMD EPYC, Intel Xeon).", "HSE06 single point, 4 runs (156 atoms): 309 to 415 s each on 16 vCPUs (AMD EPYC)."]}